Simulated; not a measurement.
{"material": "LiZnGe", "space_group": "P-6m2 (187)", "method": "Plane-wave PAW DFT in our DFT code, on a perfect, fully ordered crystal, which may really be disordered, or stable only at another pressure or temperature. The main method, r²SCAN, relaxed it at 0 K within its space group, and searched its primitive cell for a lower electronic or magnetic state. Its Fermi surface is in r²SCAN, PBEsol, LAK (the meta-GGA of Lebeda, Aschebrock and Kümmel), HSE06 and r²SCAN with spin–orbit coupling, all from that structure and any moments, with no further search. Spin–orbit coupling is left out unless it's named. The interpolated bands were cut into sheets at a row of energies, for a thermal mean at 295 K, and Chambers's formula was summed over the electrons' semiclassical orbits on them, without magnetic breakdown. Except in any section on phonons, the scattering isn't calculated. Every state is assumed to have either the same mean free path λ or the same relaxation time, whose size then cancels from the weak-field Hall coefficient. In r²SCAN with spin–orbit coupling the sheets are the program's coarser ones, since the run with the usual ones failed. The Hall tensors for assumed scattering in r²SCAN with spin–orbit coupling, at 295 K, and any bands' parts of them, come instead from further runs, in which our own code summed the weak-field limit of Chambers's formula over the sheets' triangles, with no orbits. Those sheets were cut at the usual accuracy, though in r²SCAN with spin–orbit coupling without the program's optional refinement.", "definitions": "The Hall tensor R is that of E = (R B) × J, and is negative for electrons. Its mean is a third of its trace. The Hall density is 1/|eR|, from that mean, and counts the carriers only for a single round pocket. ρλ is the resistivity times an equal path, and its mean is that of the mean conductivity. The Hall mobility is the size of the mean R over the mean resistivity, so in an anisotropic metal it mixes directions. It's left out where the anisotropy is extreme, or puts it above the mobility for every choice of axes. The ballistic conductance is per area of the named plane. x lies along a, y in the plane of a and b, and z at right angles to both.", "tests": "Our tests, as shares of a Hall tensor's largest component (or of 0.5e-10 m³/C, if that is more), for assumed scattering: in the main method, finer meshes and sheets moved about 4,000 metals' tensors at 0 K by a median 0.3%, about one in 100 by over 10%, and the worst by 56%. Our own sum over the triangles stands in for the orbits where the usual sheets failed, where ρλ differs over tenfold between directions, or where the tensors at 0 and 295 K lie very far apart. In PBEsol, VASP with BoltzTraP2 repeated 131 cells of up to 8 atoms within a median 2.5% for equal paths and 5% for equal times, though a tenth were over about 20% off, and the worst 73%. The finer settings moved the mean transverse magnetoresistance at 100 T nm by a median 0.3% of itself and up to 20%, where it's over 0.001%. HSE06's k-mesh is twice as coarse as the others', and neither it nor the phonons' meshes were tested.", "lab_check": "Our Hall coefficients missed their lab check, which was fixed beforehand for equal paths. In 15 nonmagnetic compounds at room temperature, two of them silicides and none an aluminide, the main method's differed from the measured ones by a median 59%, with one sign wrong, and 5 of 14 elements' signs were wrong too. For equal times the compounds' differed by 57%, with no sign wrong. With the phonons' own scattering they differed by 39%, with no sign wrong, in the 14 that gave a value. Most of the measurements are of films or were read off figures, and three doubtful ones were left out. Other studies of three of our worst misses, which we looked for only afterwards, differ from those used by up to tenfold and lie nearer to ours, so these figures may overstate our errors up to twofold.", "doubts": ["Some of these results are doubtful; see the notes after them."], "with_the_phonons'_scattering": "Its phonons weren't calculated, so its stability is unchecked too.", "Hall_coefficient_at_295_K_for_assumed_scattering_1e-10_m3_C": {"r²SCAN": {"equal_mean_free_paths": {"field along a": 10.6, "field along c": 4.95, "mean": 8.7}, "equal_relaxation_times": {"field along a": 5.89, "field along c": 4.54, "mean": 5.44}}, "PBEsol": {"equal_mean_free_paths": {"field along a": 10.3, "field along c": 4.56, "mean": 8.4}, "equal_relaxation_times": {"field along a": 5.58, "field along c": 4.24, "mean": 5.13}}, "LAK": {"equal_mean_free_paths": {"field along a": 10.6, "field along c": 4.96, "mean": 8.71}, "equal_relaxation_times": {"field along a": 6.68, "field along c": 4.35, "mean": 5.91}}, "HSE06": {"equal_mean_free_paths": {"field along a": 10.6, "field along c": 4.85, "mean": 8.67}, "equal_relaxation_times": {"field along a": 7.27, "field along c": 4.09, "mean": 6.21}}, "r²SCAN with spin–orbit coupling": {"equal_mean_free_paths": {"field along a": 10.6, "field along c": 4.98, "mean": 8.74}, "equal_relaxation_times": {"field along a": 6.83, "field along c": 4.19, "mean": 5.96}}}, "its_mean_for_equal_paths": {"sign": "All 5 methods with a value have it positive, though they share that assumption.", "range_across_methods_1e-10_m3_C": 0.34, "as_percent_of_their_mean_size": 3.9}, "from_that_mean": {"r²SCAN": {"sign": "as of holes", "Hall_density_1e22_per_cm3": 0.718, "Hall_density_per_atom": 0.115, "Hall_mobility_for_each_nm_of_path_cm2_V_s": 3.43}, "PBEsol": {"sign": "as of holes", "Hall_density_1e22_per_cm3": 0.743, "Hall_density_per_atom": 0.12, "Hall_mobility_for_each_nm_of_path_cm2_V_s": 3.37}, "LAK": {"sign": "as of holes", "Hall_density_1e22_per_cm3": 0.717, "Hall_density_per_atom": 0.115, "Hall_mobility_for_each_nm_of_path_cm2_V_s": 3.44}, "HSE06": {"sign": "as of holes", "Hall_density_1e22_per_cm3": 0.72, "Hall_density_per_atom": 0.116, "Hall_mobility_for_each_nm_of_path_cm2_V_s": 3.42}, "r²SCAN with spin–orbit coupling": {"sign": "as of holes", "Hall_density_1e22_per_cm3": 0.714, "Hall_density_per_atom": 0.115, "Hall_mobility_for_each_nm_of_path_cm2_V_s": 3.44}}, "by_band_in_r²SCAN_for_equal_paths": {"about": "The bands near the Fermi level, upwards in energy, but for those with next to no part. Two that a screw axis sticks together on a face of the zone count as one.", "bands": [{"percent_of_the_conductivity": 0.0, "part_of_the_mean_Hall_coefficient_1e-10_m3_C": 0.008}, {"percent_of_the_conductivity": 6.4, "part_of_the_mean_Hall_coefficient_1e-10_m3_C": 1.16}, {"percent_of_the_conductivity": 13.9, "part_of_the_mean_Hall_coefficient_1e-10_m3_C": 1.74}, {"percent_of_the_conductivity": 21.3, "part_of_the_mean_Hall_coefficient_1e-10_m3_C": 1.51}, {"percent_of_the_conductivity": 58.4, "part_of_the_mean_Hall_coefficient_1e-10_m3_C": 4.28}]}, "magnetoresistance": {"about": "The rise of the resistivity in a field, in % and to no finer than 0.001, for equal paths. It depends only on the field times the path. A mean is over fields and currents along x, y and z. These values have no lab check.", "transverse_mean": {"r²SCAN": {"100 T nm": 1.3, "1000 T nm": 39.0}, "PBEsol": {"100 T nm": 1.5, "1000 T nm": 42.0}, "LAK": {"100 T nm": 1.1, "1000 T nm": 37.0}, "HSE06": {"100 T nm": 1.1, "1000 T nm": 36.0}, "r²SCAN with spin–orbit coupling": {"100 T nm": 1.2, "1000 T nm": 39.0}}, "longitudinal_mean": {"r²SCAN": {"100 T nm": 0.28, "1000 T nm": 7.5}, "PBEsol": {"100 T nm": 0.29, "1000 T nm": 7.5}, "LAK": {"100 T nm": 0.28, "1000 T nm": 7.5}, "HSE06": {"100 T nm": 0.28, "1000 T nm": 7.5}, "r²SCAN with spin–orbit coupling": {"100 T nm": 0.27, "1000 T nm": 7.3}}, "in_r²SCAN_at_100_T_nm": {"field along x": {"current along x": 0.21, "current along y": 0.29, "current along z": 2.9}, "field along y": {"current along x": 0.29, "current along y": 0.22, "current along z": 2.9}, "field along z": {"current along x": 0.61, "current along y": 0.61, "current along z": 0.4}}}, "Fermi_surface": {"r²SCAN": {"rho_lambda_1e-16_ohm_m2": {"along a": 20.1, "along c": 51.9, "mean": 25.3}, "mean_speed_1e5_m_s": 8.44, "ballistic_conductance_1e15_S_m2": {"(0001)": 0.202, "(10-10)": 0.345, "(11-20)": 0.338, "(10-11)": 0.327}}, "PBEsol": {"rho_lambda_1e-16_ohm_m2": {"along a": 20.0, "along c": 48.9, "mean": 24.9}, "mean_speed_1e5_m_s": 8.27, "ballistic_conductance_1e15_S_m2": {"(0001)": 0.209, "(10-10)": 0.349, "(11-20)": 0.342, "(10-11)": 0.331}}, "LAK": {"rho_lambda_1e-16_ohm_m2": {"along a": 20.2, "along c": 51.8, "mean": 25.3}, "mean_speed_1e5_m_s": 8.62, "ballistic_conductance_1e15_S_m2": {"(0001)": 0.203, "(10-10)": 0.345, "(11-20)": 0.338, "(10-11)": 0.328}}, "HSE06": {"rho_lambda_1e-16_ohm_m2": {"along a": 20.2, "along c": 52.1, "mean": 25.4}, "mean_speed_1e5_m_s": 9.29, "ballistic_conductance_1e15_S_m2": {"(0001)": 0.201, "(10-10)": 0.344, "(11-20)": 0.337, "(10-11)": 0.326}}, "r²SCAN with spin–orbit coupling": {"rho_lambda_1e-16_ohm_m2": {"along a": 20.2, "along c": 52.2, "mean": 25.4}, "mean_speed_1e5_m_s": 8.34, "ballistic_conductance_1e15_S_m2": {"(0001)": 0.202, "(10-10)": 0.344, "(11-20)": 0.337, "(10-11)": 0.327}}}, "at_0_K": {"Hall_coefficient_1e-10_m3_C": {"r²SCAN": {"equal_mean_free_paths": {"field along a": 10.5, "field along c": 4.91, "mean": 8.62}, "equal_relaxation_times": {"field along a": 5.98, "field along c": 4.54, "mean": 5.5}}}, "largest_change_of_a_component_with_finer_meshes_and_sheets_in_r²SCAN": {"equal_mean_free_paths": {"1e-10_m3_C": 0.025, "percent_of_the_largest_component": 0.2}, "equal_relaxation_times": {"1e-10_m3_C": 0.015, "percent_of_the_largest_component": 0.2}}}, "copper_calculated_likewise": {"Hall_coefficient_at_295_K_1e-10_m3_C": {"with_the_phonons'_scattering": {"r²SCAN": -0.399, "PBEsol": -0.389, "RPBE": -0.477}, "equal_mean_free_paths": {"r²SCAN": -0.357, "PBEsol": -0.358, "LAK": -0.35, "HSE06": -0.375}, "equal_relaxation_times": {"r²SCAN": -0.452, "PBEsol": -0.453, "LAK": -0.444, "HSE06": -0.472}}, "transverse_magnetoresistance_at_100_T_nm_percent": {"r²SCAN": 0.027, "PBEsol": 0.027, "LAK": 0.027, "HSE06": 0.028}}, "structure_in_r²SCAN": {"conventional_cell": {"lengths_A": [4.2302, 4.2302, 9.343], "angles_deg": [90.0, 90.0, 120.0]}, "primitive_vectors_A": [[4.2302, 0.0, 0.0], [-2.1151, 3.6635, 0.0], [0.0, 0.0, 9.343]], "fractional_sites": [["Li", 0.0, 0.0, 0.0], ["Li", 0.0, 0.0, 0.3335], ["Li", 0.0, 0.0, 0.6665], ["Zn", 0.3333, 0.6667, 0.5], ["Zn", 0.6667, 0.3333, 0.2065], ["Zn", 0.6667, 0.3333, 0.7935], ["Ge", 0.6667, 0.3333, 0.5], ["Ge", 0.3333, 0.6667, 0.1359], ["Ge", 0.3333, 0.6667, 0.8641]]}, "notes_on_the_results": {"doubts": ["In r²SCAN its ρλ differs 2.6-fold between directions, so a polycrystal's Hall coefficient can lie far from this mean."]}, "run_times": ["r²SCAN relaxation of the crystal, with a search for lower electronic states, in our DFT code (9 atoms): 39 s on 32 vCPUs (AMD EPYC).", "r²SCAN Fermi sheets at 295 K, with their orbits in a magnetic field, in our DFT code (9 atoms): 322 s on 16 vCPUs (Intel Xeon).", "r²SCAN Fermi sheets at 0 K, with their orbits in a magnetic field, in our DFT code, 2 runs (9 atoms): 26 to 40 s each on 16 vCPUs (AMD EPYC, Intel Xeon).", "PBEsol Fermi sheets at 295 K, with their orbits in a magnetic field, in our DFT code (9 atoms): 442 s on 16 vCPUs (Intel Xeon).", "LAK Fermi sheets at 295 K, with their orbits in a magnetic field, in our DFT code (9 atoms): 120 s on 16 vCPUs (Intel Xeon).", "HSE06 Fermi sheets at 295 K, with their orbits in a magnetic field, in our DFT code (9 atoms): 169 s on 16 vCPUs (Intel Xeon).", "r²SCAN with spin–orbit coupling Fermi sheets at 295 K, with their orbits in a magnetic field, in our DFT code, in which at least one calculation stopped for want of memory: 123 s on 16 vCPUs (Intel Xeon).", "r²SCAN with spin–orbit coupling Fermi sheets at 295 K, with their orbits in a magnetic field, in our DFT code (9 atoms): 49 s on 16 vCPUs (Intel Xeon).", "r²SCAN with spin–orbit coupling Fermi sheets at 295 K, for the sum over their triangles, in our DFT code (9 atoms): 105 s on 16 vCPUs (Intel Xeon)."]}